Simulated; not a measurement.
{"formula": "Ba3In2Si2", "space_group": "Immm", "property": "electric field gradients and quadrupole couplings", "method": {"name": "r²SCAN", "program": "dft", "known_error": "In our tests on 74 crystals, 83 quadrupole couplings of various elements lay typically 10% from the measured ones, and within 25% four times in five, though small ones can be far off."}, "notes": ["The gradients are for atoms at rest. Vzz is the tensor's principal value of largest size. A coupling is the size of eQVzz/h, for the isotope's tabulated quadrupole moment Q (Stone, IAEA, INDC(NDS)-0833, 2021). A site's number counts its element's sites in the structure's order.", "Spin–orbit coupling is left out, which can move the gradients at and beside In. In our tests it moved some heavy elements' by next to nothing, and Bi's in Bi₂Se₃ by over half."], "caution": "Some of these results are doubtful; see the notes after them.", "values": {"sites": {"Ba1": {"Vzz_1e21_V_per_m2": -5.99, "asymmetry": 0.67, "isotope": "137Ba", "quadrupole_coupling_size_MHz": 34.2, "highest_NQR_line_MHz": 18.3}, "Ba2": {"Vzz_1e21_V_per_m2": 0.87, "asymmetry": 0.65, "isotope": "137Ba", "quadrupole_coupling_size_MHz": 4.95, "highest_NQR_line_MHz": 2.64}, "In": {"Vzz_1e21_V_per_m2": 3.49, "asymmetry": 0.31, "Vzz_axis": "along b", "isotope": "115In", "quadrupole_coupling_size_MHz": 65.1, "highest_NQR_line_MHz": 10.8}, "Si": {"Vzz_1e21_V_per_m2": -1.75, "asymmetry": 0.88}}}, "structure": {"cell": {"a": 4.471, "b": 5.164, "c": 20.664}, "sites": [["Ba", "2a", 0, 0, 0], ["Ba", "4j", 0.5, 0, 0.1861], ["In", "4i", 0, 0, 0.4319], ["Si", "4j", 0.5, 0, 0.3595]], "relaxed_in": "r²SCAN", "starting_structure": "a calculated one from the Open Quantum Materials Database"}, "ground_state": {"method": "r²SCAN", "program": "dft", "energy_above_hull_meV_per_atom": 61, "magnetic_order": "none"}, "notes_on_the_results": {"notes": ["By Löwdin's projections, In's p orbital along the axis of Vzz holds 0.78 electrons, and the two across it 0.70 each on average. These counts move charge from anions to cations, so they compare only between sites with like neighbours, and to about 0.03 electron. In our tests an imbalance of under 0.2 electron followed the gradient poorly.", "At Ba1, Ba2 and Si, a coarser mesh of k-points may change the gradient by up to a quarter, or by 0.04 × 10²¹ V/m² where it is small.", "Where the asymmetry is near 1, Vzz's sign and axis say little."]}, "run_times": {"this_property": ["r²SCAN single point with electric field gradients, 2 runs (7 atoms): 7 s (784 k-points) and 12 s (1,728 k-points) on 16 vCPUs (AMD EPYC).", "r²SCAN single point (7 atoms, 400 k-points): 57 s on 4 vCPUs (Intel Xeon).", "Together these used 8.9 vCPU-minutes."]}}